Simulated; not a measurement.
{"formula": "Ca5CdSe6", "space_group": "C2/m", "property": "band gap", "method": {"name": "HSE06, without phonons or spin–orbit coupling, but for the values that name the coupling", "program": "dft", "known_error": "In our tests on 150 semiconductors to which it gave 1 to 4 eV, HSE06 missed the measured gap by 0.3 eV on average, and was up to about 1 eV too narrow in ionic ones."}, "notes": ["The change that spin–orbit coupling makes to the gap is from HSE06 made self-consistent with it.", "In our tests on 16 gaps under 4 eV, HSE06 with the coupling was 0.2 eV narrower than measured on average, and it can be 1 eV narrower in an ionic crystal."], "structure": {"cell": {"a": 7.189, "b": 12.454, "c": 7.188, "beta": 109.45}, "sites": [["Ca", "2a", 0, 0, 0], ["Ca", "4g", 0, 0.3335, 0], ["Ca", "4h", 0, 0.1668, 0.5], ["Cd", "2d", 0, 0.5, 0.5], ["Se", "4i", 0.254, 0, 0.7461], ["Se", "8j", 0.2466, 0.3358, 0.7473]], "relaxed_in": "r²SCAN+rVV10", "starting_structure": "a calculated one from the Alexandria database"}, "values": {"band_gap_eV": 2.98, "gap_type": "direct", "valence_top_at": "Γ", "conduction_bottom_at": "Γ", "least_direct_gap_eV": 2.98, "band_gap_with_spin_orbit_eV": 2.84, "least_direct_gap_with_spin_orbit_eV": 2.84}, "ground_state": {"method": "r²SCAN+rVV10", "program": "dft", "energy_above_hull_meV_per_atom": 27, "band_gap_eV": 2.57, "magnetic_order": "none"}, "run_times": {"this_property": ["HSE06 single point with band energies, 2 runs (12 atoms): 16 s (18 k-points, bands at 5 k-points) and 20 s (36 k-points, bands at 4 k-points) on 16 vCPUs (Intel Xeon).", "r²SCAN+SOC single point with band energies (12 atoms, 3×3×3 k-mesh, with a search for the band edges over many further k-points): 22 s on 16 vCPUs (Intel Xeon).", "HSE06+SOC single point (12 atoms, 18 k-points): 1.8 min on 16 vCPUs (Intel Xeon).", "r²SCAN single point, 2 runs (12 atoms): 12 s (36 k-points) and 38 s (135 k-points) on 4 vCPUs (Intel Xeon).", "r²SCAN single point with band energies (12 atoms, 36 k-points, bands at 78 k-points): 12 s on 16 vCPUs (Intel Xeon).", "r²SCAN single point with band energies (12 atoms, 36 k-points, bands at 5 k-points): 13 s on 4 vCPUs (Intel Xeon).", "Together these used 51 vCPU-minutes."]}}